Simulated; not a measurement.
{"formula": "NdCrS3", "space_group": "Pnma", "property": "vacancy", "of": {"defect": "Cr vacancy", "charge": 0}, "method": {"name": "r²SCAN supercell, relaxed in a fixed cell", "program": "our DFT code", "known_error": "In 25 pure metals the vacancy's energy was 0.3 eV from the measured one on average and up to 1.1 eV off, and five vacancies other than O's in compounds with a gap were 0.2 to 1.1 eV too low; no alloy or metallic compound was checked, and of magnetic compounds only two oxides, whose O vacancies were 0.3 and 0.9 eV too high."}, "notes": ["Only the neutral defect was calculated, though in a crystal with a gap a charged one may cost less.", "The remaining notes are on the crystal's structure and ground state.", "The measured crystal that matches it was made under high pressure, and may be only metastable at normal pressure.", "Nd is calculated as trivalent, with its 4f electrons held in the core, so their moment and levels are left out. Its PAW file is pslibrary's, regenerated with an added f projector that was set by agreement with VASP.", "r²SCAN can choose the wrong magnetic order, or give one to a crystal that really has none."], "caution": "The crystal's structure or ground state is in some doubt; see the notes after the results.", "structure": {"cell": {"a": 7.729, "b": 3.777, "c": 13.154}, "sites": [["Nd", "4c", 0.0907, 0.25, 0.171], ["Cr", "4c", 0.3452, 0.25, 0.9484], ["S", "4c", 0.1955, 0.25, 0.7899], ["S", "4c", 0.3374, 0.25, 0.5047], ["S", "4c", 0.4831, 0.25, 0.1097]], "relaxed_in": "r²SCAN", "starting_structure": "a measured one from the Crystallography Open Database"}, "values": {"formation_energy_with_its_atom_put_in_its_element_eV": null, "element_as": null, "change_of_net_moment_without_4f_moments_muB": null}, "ground_state": {"method": "r²SCAN", "program": "our DFT code", "energy_above_hull_meV_per_atom": 0, "magnetic_order_without_4f_moments": "antiferromagnetic"}, "notes_on_the_results": {"notes": ["Its energy isn't settled. Of the 55 atoms over 5.0 Å away, it moves 1 by more than the 0.5 Å that is allowed. The largest such move is S's 0.55 Å, so the supercell may be too small for it, or the crystal unstable. In a supercell of 80 atoms that repeats every 10.8 Å, the calculation gave 4.35 eV for the vacancy, against antiferromagnetic bcc Cr (space group Im-3m). That is after 0.05 eV was taken off, by an estimate, for electrons or holes that crowd the bands. The cell's net moment changed by 3.87 μB. A lone vacancy's energy in this crystal may be very different, so nothing here counts as a value. A learned potential (PET-OMat) gave DFT its first guess. Eight further starting structures for DFT had a new bond between two of the vacancy's anions, or one anion moved into the empty site. One of the first kind gave the lowest form, though those anions moved apart again.", "The remaining notes are on the crystal's structure and ground state.", "Against the structure on which the magnetic orders were first compared, the lowest one's relaxation strains the crystal by up to 1.1% and shifts atoms by up to 0.05 Å.", "Without a U, the gap in r²SCAN of a compound with moments on an open d shell can be several times too narrow."]}, "run_times": {"this_property": ["The learned potential PET-OMat, relaxations of a supercell with a vacancy (79 atoms, 1 defect position): 42 s on 16 vCPUs (AMD EPYC).", "Our DFT code, r²SCAN relaxation in a fixed cell, 12 runs (8 k-points, spin-polarised): from 93 s (80 atoms, 6 steps) to 5.5 min (79 atoms, 16 steps) on 16 vCPUs (AMD EPYC), summing to 34 min.", "Our DFT code, r²SCAN single point, 15 runs (spin-polarised): from 24 s (20 atoms, 128 k-points) to 4.0 min (79 atoms, 32 k-points) on 16 vCPUs (AMD EPYC), summing to 23 min.", "Our DFT code, r²SCAN single point (20 atoms, 32 k-points, spin-polarised): 37 s on 4 vCPUs (AMD EPYC).", "Together these used 15 vCPU-hours.", "Its runs, timed or not, include those on the perfect crystal, but not any shared ones behind its element's energy."]}}